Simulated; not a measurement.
{"reaction": "PMe2(vinyl) → PMe2 + vinyl", "what": "Loss of vinyl from dimethyl(vinyl)phosphine as a radical, in the gas", "ligands": {"Me": "methyl", "vinyl": "vinyl"}, "about": "Each species is calculated as one uncharged molecule in vacuum, in its lowest form found, whatever its form in a real solid, liquid or vapour. Molecules are chosen to fill series, and some have never been made.", "series": ["Loss of vinyl from MMe2(vinyl) as a radical, in the gas", "Loss of X from PMe2X as a radical, in the gas", "Loss of vinyl from P(vinyl)Z2 as a radical, in the gas"], "method": {"program": "The DFT code, in Gaussian basis sets, with all electrons and scalar relativity (X2C).", "structures": "Shapes, conformers and spins were searched with the learned potential OrbMol-v2. The lowest few of each spin were then relaxed in PBE0-D3(BJ), which also gave the harmonic vibrations. That used x2c-TZVPPall on C and H, and the energies' basis on other atoms.", "energies": "Single points on those structures, each with a search for lower electronic states, in x2c-TZVPPall (quadruple zeta from K on) with added diffuse functions, and with no counterpoise correction. Open shells are unrestricted, and so is a singlet where that lowers it. Each species has the spin that is lowest in ωB97M-V, which is the main method. ωB97M(2) is a double hybrid.", "CCSD(T)": "On restricted Hartree–Fock orbitals, in x2c-TZVPPall, plus MP2's change on going to x2c-QZVPPall with added diffuse functions. Hf to Hg instead have cc-pwCVTZ-PP and cc-pwCVQZ-PP, with core potentials. The valence is correlated, with any shells just under it, and the rest is frozen. It isn't extrapolated to a complete basis.", "thermal_terms": "An ideal gas at 1 bar, of rigid rotors with PBE0-D3(BJ)'s unscaled harmonic vibrations. The entropy of modes under about 100 cm⁻¹ is damped by Grimme's formula. Only one conformer counts, so entropies and free energies of floppy molecules are rough. All the methods share these terms, and the spin–orbit shift.", "charges_and_bond_orders": "Intrinsic charges and spin populations come from the DFT code's own form of intrinsic atomic orbitals, and bond orders are Wiberg–Mayer indices in similar orbitals.", "spin_orbit_coupling": "Only degenerate radicals' first-order lowering is counted, from their PBE0 orbitals, or for a free atom from the DFT code's built-in PBE atom."}, "check_against_measurements": "This reaction counts as unchecked, as the check had too few cases like it. On 36 measured main-group bond enthalpies (nearly all to H, halogens or alkyls, and none of them to Ga or In), ωB97M-V is off by a mean of 10 kJ/mol (3.1%), and passes the marks that were set beforehand.", "check_of_the_search": "Of 139 random reactions that were searched again, with 2.5 times the effort and other random starts, 0 of 263 species and 2 of 32 saddles came out over 4 kJ/mol lower. The largest fall in a barrier was 41 kJ/mol (13%). The reaction enthalpies moved by a mean of 0.1 kJ/mol (0.04%). That leaves out 1 whose repeat hadn't ended.", "products_less_reactants": {"enthalpy_at_298_K_kJ_per_mol": {"ωB97M-V": 349.4, "PBE0-D3(BJ)": 338.0, "r²SCAN-D4": 320.9, "ωB97M(2)": 353.2, "CCSD(T)": 344.0}, "agreement": "The 5 values agree on its sign. They span 32 kJ/mol, or 9% of ωB97M-V's.", "its_parts_kJ_per_mol": {"ωB97M-V electronic energy": 365.9, "spin–orbit shift": 0.0, "PBE0-D3(BJ) zero-point energy": -21.2, "heating to 298 K": 4.7}, "PBE0-D3(BJ)_entropy_at_298_K_J_per_mol_K": 178, "ωB97M-V_Gibbs_energy_at_1_bar_kJ_per_mol": {"298 K": 296, "500 K": 260, "700 K": 224}, "D3(BJ)_dispersion's_part_of_PBE0's_value_kJ_per_mol": 10.9}, "the_broken_bond_in_PBE0-D3(BJ)": {"ligand": "vinyl", "distances_Å": {"P–C": 1.808}, "bond_order": 1.0, "relaxed_force_constant_N_per_m": 306, "ligand's_intrinsic_charge_e": -0.23, "ligand's_Bader_charge_e": -0.61, "electronic_energy_to_part_the_unrelaxed_fragments_kJ_per_mol": 373, "their_relaxation_afterwards_kJ_per_mol": {"the rest": -2, "the ligand": -18}}, "ceilings_on_the_rate": {"method": "A rough ceiling, as no path was searched: the equilibrium constant, times the rate at which the two products would rejoin if every collision of hard spheres 5 Å across did so, and at most kT/h. A barrier to rejoining, a change of spin or the need to line up makes the real rate lower, perhaps by powers of ten. It's the forward rate alone, in the high-pressure limit, so a small molecule at a reactor's pressure can be far slower, and a surface far faster. The rates aren't checked against measurements, and an error of 10 kJ/mol changes one 8-fold at 300 °C. The methods share their entropies, whose error can be tenfold too, and isn't in the spread.", "200 °C": {"log10_of_the_rate_per_s": {"ωB97M-V": -19.3, "PBE0-D3(BJ)": -18.0, "r²SCAN-D4": -16.1, "ωB97M(2)": -19.7, "CCSD(T)": -18.7}, "spread_across_methods_in_powers_of_ten": 3.6, "in_ωB97M-V": {"set_by": "the products' parting", "ΔH_kJ_per_mol": 349, "log10_of_the_prefactor_of_exp(−ΔH/RT)_per_s": 19.3}}, "300 °C": {"log10_of_the_rate_per_s": {"ωB97M-V": -12.6, "PBE0-D3(BJ)": -11.6, "r²SCAN-D4": -10.0, "ωB97M(2)": -12.9, "CCSD(T)": -12.1}, "spread_across_methods_in_powers_of_ten": 2.9, "in_ωB97M-V": {"set_by": "the products' parting", "ΔH_kJ_per_mol": 349, "log10_of_the_prefactor_of_exp(−ΔH/RT)_per_s": 19.2}}, "400 °C": {"log10_of_the_rate_per_s": {"ωB97M-V": -7.9, "PBE0-D3(BJ)": -7.0, "r²SCAN-D4": -5.7, "ωB97M(2)": -8.2, "CCSD(T)": -7.5}, "spread_across_methods_in_powers_of_ten": 2.5, "in_ωB97M-V": {"set_by": "the products' parting", "ΔH_kJ_per_mol": 348, "log10_of_the_prefactor_of_exp(−ΔH/RT)_per_s": 19.1}}}, "species": [{"species": "PMe2(vinyl)", "name": "dimethyl(vinyl)phosphine", "formula": "C4H9P", "spin": "singlet", "starts_relaxed": {"by the learned potential": 32, "by DFT, until clearly higher": 2}, "in_PBE0-D3(BJ)": {"bonds_to_the_centre": [{"ligand": "Me", "count": 2, "distances_Å": {"P–C": 1.842}, "bond_order": 0.97, "relaxed_force_constant_N_per_m": 286, "ligand's_intrinsic_charge_e": -0.18}, {"ligand": "vinyl", "count": 1, "distances_Å": {"P–C": 1.808}, "bond_order": 1.0, "relaxed_force_constant_N_per_m": 306, "ligand's_intrinsic_charge_e": -0.23}], "angles_degrees": {"C–P–C": [99, 100, 102]}, "centre's_charge_e": {"intrinsic": 0.59, "Bader": 1.61}, "dipole_moment_D": 1.24, "highest_filled_level_eV": -6.28, "orbital_gap_eV": 5.94, "zero_point_energy_kJ_per_mol": 310.5, "entropy_at_298_K_J_per_mol_K": 348, "strongest_harmonic_infrared_bands_[cm⁻¹,km/mol]": [[915, 18], [955, 67], [1467, 19], [3044, 29], [3134, 23]], "atoms_Å": "P 0.000 0.000 0.000; C 1.166 0.277 -1.399; H 0.684 -0.026 -2.329; H 1.478 1.320 -1.476; H 2.048 -0.350 -1.261; C -1.197 1.358 -0.294; H -0.708 2.331 -0.372; H -1.933 1.387 0.510; H -1.732 1.150 -1.222; C 0.670 1.658 2.180; C 0.998 0.674 1.348; H -0.251 2.219 2.075; H 1.312 1.934 3.008; H 1.930 0.137 1.516"}}, {"species": "PMe2", "name": "dimethylphosphorus", "formula": "C2H6P", "spin": "doublet", "⟨S²⟩_in_ωB97M-V": 0.753, "starts_relaxed": {"by the learned potential": 16, "by DFT, until clearly higher": 1}, "in_PBE0-D3(BJ)": {"bonds_to_the_centre": [{"ligand": "Me", "count": 2, "distances_Å": {"P–C": 1.839}, "bond_order": 1.02, "relaxed_force_constant_N_per_m": 285, "ligand's_intrinsic_charge_e": -0.17}], "angles_degrees": {"C–P–C": [98]}, "centre's_charge_e": {"intrinsic": 0.34, "Bader": 1.01}, "centre's_intrinsic_spin_population": 0.97, "dipole_moment_D": 1.52, "highest_filled_level_eV": -5.94, "orbital_gap_eV": 3.81, "zero_point_energy_kJ_per_mol": 193.1, "entropy_at_298_K_J_per_mol_K": 293, "strongest_harmonic_infrared_bands_[cm⁻¹,km/mol]": [[718, 21], [967, 27], [1459, 22], [3030, 22], [3103, 15]], "atoms_Å": "P 0.000 0.000 0.000; C 0.549 -0.385 -1.713; H -0.306 -0.633 -2.349; H 1.062 0.476 -2.142; H 1.233 -1.237 -1.720; C -0.792 -1.613 0.393; H -1.197 -1.593 1.405; H -0.068 -2.429 0.323; H -1.608 -1.826 -0.304"}}, {"species": "vinyl", "name": "vinyl radical", "formula": "C2H3", "smiles": "[CH]=C", "spin": "doublet", "⟨S²⟩_in_ωB97M-V": 0.762}], "run_times": ["search over shapes, conformers and spins, with the learned potential OrbMol-v2, 3 runs (5 to 14 atoms): 14 to 52 s each on 4 vCPUs (AMD EPYC).", "PBE0-D3(BJ) relaxations and vibrations, in the DFT code, 3 runs (5 to 14 atoms): 19 to 81 s each on 4 vCPUs (AMD EPYC).", "single points in four functionals, with PBE0's charges and bond orders, in the DFT code, 3 runs (5 to 14 atoms): 16 to 75 s each on 4 vCPUs (AMD EPYC).", "CCSD(T) in a triple-zeta basis, and MP2 in a quadruple-zeta one, in the DFT code (14 atoms): 45 s on 16 vCPUs (AMD EPYC).", "CCSD(T) in a triple-zeta basis, and MP2 in a quadruple-zeta one, in the DFT code (9 atoms): 36 s on 8 vCPUs (AMD EPYC).", "CCSD(T) in a triple-zeta basis, and MP2 in a quadruple-zeta one, in the DFT code (5 atoms): 8 s on 4 vCPUs (AMD EPYC).", "PBE0-D3(BJ) single points of the two unrelaxed fragments, in the DFT code (9 atoms): 6 s on 4 vCPUs (AMD EPYC)."]}